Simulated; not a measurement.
{"formula": "Ra3MnO5", "space_group": "I4/mcm", "property": "refractive index and optical absorption", "method": {"name": "r²SCAN+U by independent particles, moved to HSE06's gap, without excitons, local fields, phonons or spin–orbit coupling", "program": "dft", "known_error": "We have no test on magnets, and in our tests on 54 other crystals with direct gaps over 1.2 eV, it missed the refractive index measured below the gap by 3% on average."}, "notes": ["In a magnet one shift for all transitions is crude, and those within an ion's own shell, which colour many such crystals, are missing.", "The onsets share the error of HSE06's gap. In our tests on 44 magnetic insulators of 3d metals, HSE06 missed the measured gap, mostly an edge of absorption, by 0.7 eV on average, and was usually too wide.", "Coordinates of k are in the reciprocal axes of the conventional cell.", "The remaining notes are on the crystal's structure and ground state.", "Nearly all the compounds of Ra from which the hull is built are copies of like elements' compounds, so a missing competing phase is likelier than usual.", "In our tests on oxides, the gap in r²SCAN with a U missed measured ones by 0.5 eV on average, and was about as often too wide as too narrow.", "r²SCAN+U can choose the wrong magnetic order, or give one to a crystal that really has none."], "structure": {"cell": {"a": 7.462, "c": 12.147}, "sites": [["Ra", "4a", 0, 0, 0.25], ["Ra", "8h", 0.179, 0.679, 0], ["Mn", "4b", 0, 0.5, 0.25], ["O", "4c", 0, 0, 0], ["O", "16l", 0.1271, 0.6271, 0.3463]], "relaxed_in": "r²SCAN+U (U = 1.7 eV on Mn)", "starting_structure": "a guess, made by putting other elements into another crystal's structure, with its cell estimated from like compounds, by learned potentials and a fit to DFT's volumes"}, "values": {"refractive_index_at_long_wavelengths": 2.0, "electronic_permittivity": 4.01, "refractive_index_at_589_nm": 2.07, "refractive_index_at_589_nm_by_polarisation": {"across c": 2.05, "along c": 2.12}, "birefringence_at_long_wavelengths": 0.059, "birefringence_at_589_nm": 0.066, "abbe_number": null, "onset_of_direct_absorption_at_1_per_μm_eV": 2.72, "onset_above_band_gap_eV": 0.03, "onset_of_direct_absorption_at_10_per_μm_eV": 3.68, "direct_absorption_at_589_nm_per_μm": 0, "efficiency_of_an_ideal_solar_cell_0.5_μm_thick_by_direct_absorption_percent": 7.6}, "ground_state": {"method": "r²SCAN+U", "program": "dft", "energy_above_hull_meV_per_atom": 34, "magnetic_order": "antiferromagnetic"}, "notes_on_the_results": {"notes": ["Every transition is moved up by 1.36 eV, which makes the least direct gap 2.72 eV, as in HSE06. The band gap in HSE06 is 2.69 eV, and without phonons nothing is absorbed between the two.", "The transition across r²SCAN+U's least direct gap, at a point near k = (0.16, 0.11, 0), is weak: its Kane energy 2|p|²/m is 0.04 eV, as a mean over polarisations (0.02 across c and 0.06 along c). No transition at that point up to 3.0 eV higher has a mean Kane energy of 1 eV.", "Up to 10 eV, the mean ε₂, smoothed by 0.1 eV, has 7 peaks, of which the lowest in energy and the most prominent are 0.82 at 2.9 eV, 1.6 at 5.2 eV, 4.6 at 7.0 eV and 5.5 at 8.7 eV.", "The mean index rises by 0.0898 from 656 to 486 nm, for an Abbe number of 12.0, which doesn't count, since the crystal absorbs at or near those wavelengths.", "Sunlight (AM1.5G) offers 4.1 mA/cm² above the band gap of 2.69 eV, of which a film 500 nm thick on a mirror, with no reflection at its front, absorbs 3.4. With only the radiative loss of a perfect absorber with that gap, a film's efficiency would be 7.6%."]}, "run_times": {"this_property": ["HSE06 single point with band energies (18 atoms, 16 k-points, bands at 3 k-points, spin-polarised): 60 s on 32 vCPUs (Intel Xeon).", "r²SCAN+U single point with independent-particle optics, 2 runs (18 atoms, 5×5×5 k-mesh, spin-polarised): 1.8 min (1 k-point for the optics, 65 empty bands) and 12 min (107 empty bands, k·p interpolation between the k-points) on 16 vCPUs (Intel Xeon).", "Together these used 4.2 vCPU-hours."]}}